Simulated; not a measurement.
{"formula": "ScF3", "space_group": "Pm-3m", "property": "relaxed structure and ground state", "method": {"name": "MS2", "program": "VASP 6.6.1", "in_general": "The crystal is relaxed with density functional theory in VASP, a plane-wave PAW code, using MS2, a meta-GGA functional, with spin. DFT starts from a learned potential's guess (PET-MAD or PET-OMat) where that lies near the starting structure, and from the starting structure too where the guess goes far. A few collinear magnetic orders are tried wherever a moment survives, and the relaxation keeps the starting symmetry unless such an order lowers it. All this is at 0 K, for perfectly ordered crystals, without zero-point energy, spin–orbit coupling, a Hubbard U or long-range dispersion forces. VASP gives the energies, forces and stresses, and our own optimiser moves the atoms and the cell, with the stress corrected for the finite cutoff. In our tests, runs on one structure settled in states up to 0.17 eV per atom apart, and volumes were up to 8% too small."}, "values": {"volume_Å3_per_atom": 16.41, "density_g_per_cm3": 2.58, "formation_energy_eV_per_atom": -3.97, "band_gap_eV": 6.85, "least_direct_gap_eV": 7.38, "magnetic_order": "none"}, "structure": {"cell": {"a": 4.034}, "sites": [["Sc", "1a", 0, 0, 0], ["F", "3d", 0.5, 0, 0]], "relaxed_in": "MS2", "starting_structure": "a measured one from the Crystallography Open Database", "before_relaxation": {"space_group": "Pm-3m", "cell": {"a": 4.012}, "sites": [["Sc", "1a", 0, 0, 0], ["F", "3d", 0.5, 0, 0]]}}, "measured": ["Measured at 300 K: a = 4.012 Å (Hu et al., Journal of the American Chemical Society, 2014; COD 4127282). The relaxed volume is 1.6% larger."], "notes_on_the_results": {"notes": ["Relaxed ScF₃: space group Pm-3m, 4 atoms in the primitive cell, 16.41 Å³ per atom, 2.58 g/cm³", "Neighbours: Sc has 6 F at 2.02 Å [ScF₆ octahedron]. F has 2 Sc at 2.02 Å (180° apart).", "Formation energy: −3.970 eV per atom, from hcp Sc (space group P6_3/mmc, ferromagnetic in MS2, unlike the real metal) and F₂ molecules.", "Magnetism: no moments survive from a start with parallel spins.", "Band gap (MS2): 6.85 eV, indirect, from R to Γ. The least direct gap is 7.38 eV, at Γ."]}, "run_times": {"this_calculation": ["VASP, MS2 single point, 2 runs (4 atoms): 28 s (5×5×5 k-mesh, spin-polarised, light settings) and 37 s (500 k-points) on 4 vCPUs (AMD EPYC).", "The learned potential PET-OMat, finite-difference Hessian to precondition DFT's relaxation (4 atoms): 8 s on 4 vCPUs (Intel Xeon).", "VASP, MS2 relaxation (4 atoms, 5×5×5 k-mesh, 3 steps): 43 s on 4 vCPUs (Intel Xeon).", "VASP, MS2 single point with band energies (4 atoms, 128 k-points, bands at 49 k-points): 73 s on 4 vCPUs (AMD EPYC).", "Together these used 13 vCPU-minutes."]}}